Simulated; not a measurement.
{"formula": "Sc6Pt5Ag", "space_group": "Immm", "property": "relaxed structure and formation energy", "method": {"name": "r²SCAN", "program": "our DFT code", "known_error": "On alloys and other crystals with few anions or none in our tests, it missed measured formation enthalpies by 0.05 eV per atom and volumes by 1.5% on average. Its competing phases and elements may have used any of our builds. Put on one zero, their energies agreed within 0.13 meV per atom in nine of ten, but about one magnetic run in fifty ended in another state."}, "notes": ["A learned potential took the relaxation's first steps, and DFT finished it. No distortion of lower symmetry was looked for, except any that an order of spins or orbitals brings, so the crystal may be unstable against one.", "The values with spin–orbit coupling rest on a further run, with no atom moved. All the others leave it out. In our tests on six compounds, our DFT code and VASP differed by 0.01 eV per atom on average in the coupling's effect on the formation energy.", "The hull is built from a list of measured and predicted phases of these elements, in the same method. Most of those were relaxed by a learned potential and then loosely by DFT, which in a few left the potential's cell as it was.", "In our tests the cohesive energies of 22 transition metals missed by 0.4 eV per atom on average, and a compound carries its elements' errors in proportion.", "The states at the Fermi level are averaged over about 0.1 eV.", "A label such as Sc1 counts that element's sites, in the structure's order.", "The formation energy is relative to hcp Sc (ferromagnetic in r²SCAN, unlike the real metal; the moments lower that metal by about 40 meV per Sc atom), fcc Pt and fcc Ag.", "Our list of phases has no other structure of this formula, so none was compared."], "values": {"formation_energy_eV_per_atom": -1.148, "energy_above_hull_meV_per_atom": 9, "cohesive_energy_eV_per_atom": 5.77, "band_gap_eV": 0.0, "states_at_fermi_level_per_eV_per_atom": 0.64, "unenhanced_sommerfeld_coefficient_mJ_per_K2_per_mol_of_atoms": 1.51, "density_g_per_cm3": 10.4, "volume_Å3_per_atom": 18.0, "magnetic_order": "none", "formation_energy_with_spin_orbit_eV_per_atom": -1.13, "band_gap_with_spin_orbit_eV": 0.0, "states_at_fermi_level_with_spin_orbit_per_eV_per_atom": 0.61, "dimensions_of_bonding": 3, "is_polar": false, "nearest_neighbours_Å": {"Sc–Pt": 2.79, "Sc–Ag": 2.89}, "neighbours": {"Sc1": "6 Pt (2 at 2.81, 2 at 2.83 and 2 at 2.89 Å), 2 Ag at 2.89 Å and 6 Sc (1 at 3.20, 4 at 3.32 and 1 at 3.44 Å)", "Sc2": "7 Pt at 2.79 to 2.89 Å, 1 Ag at 2.91 Å and 6 Sc at 3.24 to 3.38 Å", "Pt1": "8 Sc (4 at 2.83 and 4 at 2.87 Å), 2 Ag at 3.32 Å and 4 Pt at 3.34 Å", "Pt2": "8 Sc (2 at 2.79, 4 at 2.84 and 2 at 2.89 Å) and 6 Pt (2 at 3.31, 2 at 3.32 and 2 at 3.34 Å)", "Pt3": "8 Sc (2 at 2.81, 4 at 2.88 and 2 at 2.89 Å), 2 Ag at 3.22 Å and 4 Pt (2 at 3.31 and 2 at 3.32 Å)", "Ag": "8 Sc (4 at 2.89 and 4 at 2.91 Å) and 6 Pt (4 at 3.22 and 2 at 3.32 Å)"}, "lowest_mixture_of_other_formulas": [{"formula": "ScPt", "space_group": "Cmcm", "share_of_atoms": 0.667, "formation_energy_eV_per_atom": -1.32, "structure_is_from": "OQMD"}, {"formula": "Sc3Pt2", "space_group": "P-3m1", "share_of_atoms": 0.208, "formation_energy_eV_per_atom": -1.157, "structure_is_from": "OQMD"}, {"formula": "ScAg2", "space_group": "I4/mmm", "share_of_atoms": 0.125, "formation_energy_eV_per_atom": -0.292, "structure_is_from": "the Materials Project"}], "energy_above_that_mixture_meV_per_atom": 9}, "structure": {"cell": {"a": 4.655, "b": 6.641, "c": 13.976}, "sites": [["Sc", "4g", 0, 0.2413, 0], ["Sc", "8l", 0, 0.2546, 0.3307], ["Pt", "2b", 0, 0.5, 0.5], ["Pt", "4i", 0, 0, 0.1717], ["Pt", "4j", 0.5, 0, 0.3406], ["Ag", "2c", 0.5, 0.5, 0]], "relaxed_in": "r²SCAN", "before_relaxation": {"source": "a calculated one from the Alexandria database", "space_group": "Immm", "cell": {"a": 4.683, "b": 6.664, "c": 14.05}, "sites": [["Sc", "4g", 0, 0.2411, 0], ["Sc", "8l", 0, 0.2545, 0.3306], ["Pt", "2b", 0, 0.5, 0.5], ["Pt", "4i", 0, 0, 0.1714], ["Pt", "4j", 0.5, 0, 0.3397], ["Ag", "2c", 0.5, 0.5, 0]]}}, "notes_on_the_results": {"notes": ["The ScPt in the mixture lies 15 meV per atom below a measured form, which is in space group Pm-3m (COD 1523662).", "The relaxed crystal is itself among the listed phases, one from Alexandria.", "No lower state came from starting with parallel or opposed spins."]}, "run_times": {"relaxation_and_ground_state": ["The learned potential PET-MAD, first guess at the structure, which DFT may not use (12 atoms): 16 s on 4 vCPUs (Intel Xeon).", "Our DFT code, r²SCAN single point, 11 runs: from 10 s (12 atoms, 144 k-points, light settings) to 70 s (12 atoms, 144 k-points, spin-polarised, light settings) on 4 vCPUs, summing to 6.3 min.", "Our DFT code, r²SCAN relaxation (12 atoms, 200 k-points, 5 steps): 33 s on 4 vCPUs (Intel Xeon 6975P-C).", "Our DFT code, r²SCAN single point with band energies (12 atoms, 192 k-points, bands at 175 k-points): 38 s on 4 vCPUs (Intel Xeon 6975P-C).", "Our DFT code, r²SCAN single point with density of states (12 atoms, 135 k-points, 1,080-point k-mesh for the density of states): 18 s on 4 vCPUs (AMD EPYC 9R45).", "Our DFT code, r²SCAN+SOC single point with density of states (12 atoms, 135 k-points, 1,080-point k-mesh for the density of states): 32 s on 16 vCPUs (AMD EPYC).", "Together these used 41 vCPU-minutes."]}}